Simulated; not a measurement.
{"reaction": "Ir(acac)3 + NH3 → Ir(NH2)(acac)2 + Hacac", "what": "Exchange of acac in tris(acetylacetonato)iridium with NH3, in the gas", "ligands": {"acac": "acetylacetonato", "NH2": "amido"}, "about": "Each species is calculated as one uncharged molecule in vacuum, in its lowest form found, whatever its form in a real solid, liquid or vapour. Molecules are chosen to fill series, and some have never been made.", "series": ["Exchange of acac in M(acac)3 with NH3, in the gas", "Exchange of X in IrX3 with NH3, in the gas", "Exchange of acac in Ir(acac)3 with a co-reactant, in the gas"], "method": {"program": "The DFT code, in Gaussian basis sets, with all electrons and scalar relativity (X2C).", "structures": "Shapes, conformers and spins were searched with the learned potential OrbMol-v2. The lowest few of each spin were then relaxed in PBE0-D3(BJ), which also gave the harmonic vibrations. That used x2c-TZVPPall on C and H, and the energies' basis on other atoms.", "energies": "Single points on those structures, each with a search for lower electronic states, in x2c-TZVPPall (quadruple zeta from K on) with added diffuse functions, and with no counterpoise correction. Open shells are unrestricted, and so is a singlet where that lowers it. Each species has the spin that is lowest in ωB97M-V, which is the main method. ωB97M(2) is a double hybrid. Its second-order term can fail badly for a partly filled d shell, above all in the first row.", "thermal_terms": "An ideal gas at 1 bar, of rigid rotors with PBE0-D3(BJ)'s unscaled harmonic vibrations. The entropy of modes under about 100 cm⁻¹ is damped by Grimme's formula. Only one conformer counts, so entropies and free energies of floppy molecules are rough. All the methods share these terms, and the spin–orbit shift.", "charges_and_bond_orders": "Intrinsic charges and spin populations come from the DFT code's own form of intrinsic atomic orbitals, and bond orders are Wiberg–Mayer indices in similar orbitals.", "spin_orbit_coupling": "Its shift is that of self-consistent two-component PBE0, in a triple-zeta basis with spin–orbit core potentials on heavy atoms. A light degenerate radical has its first-order lowering instead, and a free F, Cl or Br atom has its hydride's shift plus that lowering (an atom's from the DFT code's built-in PBE atom)."}, "check_against_measurements": "This reaction counts as unchecked, as the check had too few cases like it. On 30 measured exchange enthalpies (nearly all the mean, per ligand, of replacing all of a centre's halides, methyls or hydrides with HF or water), ωB97M-V is off by a mean of 5 kJ/mol (11%), and passes the marks that were set beforehand.", "check_of_the_search": "Of 139 random reactions that were searched again, with 2.5 times the effort and other random starts, 0 of 263 species and 2 of 32 saddles came out over 4 kJ/mol lower. The largest fall in a barrier was 41 kJ/mol (13%). The reaction enthalpies moved by a mean of 0.1 kJ/mol (0.04%). That leaves out 1 whose repeat hadn't ended.", "products_less_reactants": {"enthalpy_at_298_K_kJ_per_mol": {"ωB97M-V": 140.4, "PBE0-D3(BJ)": 131.3, "r²SCAN-D4": 134.5, "ωB97M(2)": 145.6}, "agreement": "The 4 values agree on its sign. They span 14 kJ/mol, or 10% of ωB97M-V's.", "its_parts_kJ_per_mol": {"ωB97M-V electronic energy": 143.1, "spin–orbit shift": -1.7, "PBE0-D3(BJ) zero-point energy": 3.3, "heating to 298 K": -4.4}, "PBE0-D3(BJ)_entropy_at_298_K_J_per_mol_K": 67, "ωB97M-V_Gibbs_energy_at_1_bar_kJ_per_mol": {"298 K": 120, "500 K": 105, "700 K": 89}, "D3(BJ)_dispersion's_part_of_PBE0's_value_kJ_per_mol": 12.6}, "barrier": {"path": "One step, in the reactant's spin, in which one molecule of the co-reactant binds to the centre, and passes a hydrogen to the leaving ligand's donor atom. No other mechanism was searched, and one may be faster. Any complex of the two reactants isn't calculated here. Where a Lewis acid meets a base such as NH3 or H2O, the barrier from their complex can be higher by 100 kJ/mol or more.", "no_result": "In 32 tries the learned potential OrbMol-v2 found no saddle point that joins these reactants and products. That doesn't show that there is none."}, "species": [{"species": "Ir(acac)3", "name": "tris(acetylacetonato)iridium", "formula": "C15H21IrO6", "spin": "singlet", "spins_tried": ["singlet", "triplet", "quintet"], "starts_relaxed": {"by the learned potential": 46, "by DFT, until clearly higher": 4}, "in_PBE0-D3(BJ)": {"bonds_to_the_centre": [{"ligand": "acac", "count": 3, "binds": "by 2 of its 2 possible donor atoms", "distances_Å": {"Ir–O": [2.001, 2.001]}, "sum_of_those_bonds'_orders": 0.88, "ligand's_intrinsic_charge_e": -0.42}], "angles_degrees": {"O–Ir–O": [88, 90, 95, 176]}, "centre's_charge_e": {"intrinsic": 1.28, "Bader": 1.66}, "dipole_moment_D": 0.01, "highest_filled_level_eV": -5.66, "orbital_gap_eV": 4.68, "zero_point_energy_kJ_per_mol": 898.5, "entropy_at_298_K_J_per_mol_K": 684, "strongest_harmonic_infrared_bands_[cm⁻¹,km/mol]": [[1456, 277], [1474, 164], [1513, 201], [1576, 962], [1634, 1238]], "atoms_Å": "Ir 0.000 0.000 0.000; C 2.205 -0.102 -3.630; C 1.519 0.439 -2.413; O 0.974 -0.447 -1.689; C 1.532 1.816 -2.176; C 0.953 2.492 -1.099; C 1.070 3.984 -1.022; O 0.311 1.972 -0.138; H 2.635 0.685 -4.246; H 2.994 -0.790 -3.320; H 1.491 -0.676 -4.222; H 2.046 2.424 -2.905; H 1.653 4.395 -1.843; H 1.532 4.261 -0.073; H 0.070 4.422 -1.035; C -1.508 0.698 3.911; C -0.542 0.398 2.805; O -1.068 0.367 1.652; C 0.805 0.190 3.112; C 1.841 -0.092 2.218; C 3.229 -0.292 2.745; O 1.743 -0.207 0.960; H -1.035 0.675 4.890; H -1.946 1.684 3.745; H -2.324 -0.026 3.884; H 1.075 0.254 4.156; H 3.558 -1.306 2.510; H 3.289 -0.135 3.820; H 3.910 0.394 2.238; C -1.310 -4.040 0.098; C -1.292 -2.571 -0.197; O -0.280 -1.963 0.264; C -2.340 -2.008 -0.929; C -2.483 -0.670 -1.305; C -3.690 -0.254 -2.089; O -1.682 0.277 -1.048; H -0.448 -4.510 -0.380; H -2.221 -4.520 -0.253; H -1.206 -4.195 1.173; H -3.125 -2.681 -1.240; H -4.251 0.486 -1.515; H -3.371 0.229 -3.014; H -4.339 -1.095 -2.324"}}, {"species": "NH3", "name": "ammonia", "formula": "H3N", "smiles": "N", "spin": "singlet"}, {"species": "Ir(NH2)(acac)2", "name": "bis(acetylacetonato)(amido)iridium", "formula": "C10H16IrNO4", "spin": "singlet", "spins_tried": ["singlet", "triplet", "quintet"], "starts_relaxed": {"by the learned potential": 46, "by DFT, until clearly higher": 4}, "in_PBE0-D3(BJ)": {"bonds_to_the_centre": [{"ligand": "NH2", "count": 1, "distances_Å": {"Ir–N": 1.851}, "bond_order": 1.08, "relaxed_force_constant_N_per_m": 456, "ligand's_intrinsic_charge_e": -0.23}, {"ligand": "acac", "count": 2, "binds": "by 2 of its 2 possible donor atoms", "distances_Å": {"Ir–O": [2.006, 2.027]}, "sum_of_those_bonds'_orders": 0.85, "ligand's_intrinsic_charge_e": -0.43}], "angles_degrees": {"N–Ir–O": [89, 142], "O–Ir–O": [76, 87, 95, 177]}, "centre's_charge_e": {"intrinsic": 1.1, "Bader": 1.42}, "dipole_moment_D": 1.58, "highest_filled_level_eV": -5.44, "orbital_gap_eV": 4.3, "zero_point_energy_kJ_per_mol": 669.5, "entropy_at_298_K_J_per_mol_K": 576, "strongest_harmonic_infrared_bands_[cm⁻¹,km/mol]": [[1453, 254], [1507, 150], [1572, 672], [1628, 536], [1641, 179]], "atoms_Å": "Ir 0.000 0.000 0.000; N -1.334 1.219 -0.398; H -1.163 2.120 -0.825; H -2.316 1.059 -0.215; C 2.603 -2.845 -1.831; C 2.055 -1.535 -1.350; O 0.950 -1.631 -0.739; C 2.768 -0.362 -1.609; C 2.400 0.949 -1.292; C 3.309 2.075 -1.681; O 1.345 1.318 -0.693; H 1.903 -3.290 -2.542; H 2.684 -3.532 -0.986; H 3.576 -2.736 -2.305; H 3.704 -0.479 -2.137; H 4.163 1.734 -2.262; H 2.748 2.813 -2.256; H 3.665 2.573 -0.777; C 2.243 -1.589 3.267; C 1.123 -1.372 2.294; O 1.360 -0.480 1.426; C -0.045 -2.129 2.418; C -1.208 -2.039 1.647; C -2.365 -2.934 1.969; O -1.414 -1.255 0.672; H 2.023 -2.381 3.979; H 3.152 -1.838 2.716; H 2.437 -0.660 3.807; H -0.060 -2.854 3.219; H -3.253 -2.327 2.153; H -2.173 -3.564 2.834; H -2.579 -3.565 1.104"}}, {"species": "Hacac", "name": "acetylacetone (enol)", "formula": "C5H8O2", "smiles": "CC(=O)/C=C(/C)O", "spin": "singlet"}], "run_times": ["search over shapes, conformers and spins, with the learned potential OrbMol-v2, 4 runs (4 to 43 atoms): 11 to 623 s each on 4 vCPUs (AMD EPYC).", "PBE0-D3(BJ) relaxations and vibrations, in the DFT code (43 atoms): 839 s on 32 vCPUs (AMD EPYC).", "single points in four functionals, with PBE0's charges and bond orders, in the DFT code (43 atoms): 376 s on 32 vCPUs (AMD EPYC).", "PBE0-D3(BJ) relaxations and vibrations, in the DFT code, 2 runs (4 to 15 atoms): 7 to 47 s each on 4 vCPUs (AMD EPYC).", "single points in four functionals, with PBE0's charges and bond orders, in the DFT code, 2 runs (4 to 15 atoms): 15 to 66 s each on 4 vCPUs (AMD EPYC).", "PBE0-D3(BJ) relaxations and vibrations, in the DFT code (32 atoms): 829 s on 16 vCPUs (AMD EPYC).", "single points in four functionals, with PBE0's charges and bond orders, in the DFT code (32 atoms): 539 s on 16 vCPUs (AMD EPYC).", "PBE0 single points without and with spin–orbit coupling, in the DFT code, 2 runs (32 to 43 atoms): 29 to 37 s each on 16 vCPUs (AMD EPYC).", "PBE0 single points without and with spin–orbit coupling, in the DFT code, 2 runs (4 to 15 atoms): 3 to 7 s each on 4 vCPUs (AMD EPYC).", "search for the saddle point, with the learned potential OrbMol-v2 (47 atoms): 3,218 s on 4 vCPUs (AMD EPYC)."]}